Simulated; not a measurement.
{"formula": "YScAg2Ge2", "space_group": "P3m1", "property": "band gap", "method": {"name": "HSE06, without phonons or spin–orbit coupling", "program": "dft", "known_error": "In our tests HSE06 closed several narrow gaps, of up to 0.3 eV, and an optical one of 0.75 eV. A zero can also be false where the real crystal has a lower symmetry."}, "structure": {"cell": {"a": 4.405, "c": 7.11}, "sites": [["Y", "1a", 0, 0, 0], ["Sc", "1a", 0, 0, 0.4994], ["Ag", "1b", "1/3", "2/3", 0.3055], ["Ag", "1c", "2/3", "1/3", 0.7718], ["Ge", "1b", "1/3", "2/3", 0.6935], ["Ge", "1c", "2/3", "1/3", 0.2104]], "relaxed_in": "r²SCAN", "starting_structure": "a calculated one from the Open Quantum Materials Database"}, "values": {"band_gap_eV": 0.0}, "ground_state": {"method": "r²SCAN", "program": "dft", "energy_above_hull_meV_per_atom": 58, "band_gap_eV": 0.0, "magnetic_order": "none"}, "notes_on_the_results": {"notes": ["The valence and conduction bands overlap, by at least 0.68 eV."]}, "run_times": {"this_property": ["HSE06 single point with band energies (6 atoms, 144 k-points, bands at 1 k-point): 18 s on 16 vCPUs (AMD EPYC)."]}}